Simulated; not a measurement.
{"formula": "CeSiO4", "space_group": "I4_1/amd", "property": "point defect", "of": {"defect": "Al on Si's site"}, "method": {"name": "DD-RSH-CAM supercell at one k-point, with the atoms held where r²SCAN left them after a search in PBEsol, and corrected for its size", "program": "VASP 6.6.1, with our DFT code for the band gap and the permittivities, and pydefect 0.10.1 for the correction", "known_error": "Four deep acceptors' levels were 0.4 to 1.2 eV deeper than measured."}, "notes": ["Charges from +1 to −1 were calculated, in a supercell of 72 atoms whose images lie 9.9 Å apart. There, at one mean-value k-point, away from Γ, VASP relaxed nine defect structures with PBEsol, and then, with r²SCAN, the best at each charge that the defect held. A relaxation stops, often at its first step in the second functional, once it is predicted to gain under 4 meV more in the first or 8 meV in the second, and that gain is counted. One that runs out of steps may have up to 50 meV left. The size correction (after Kumagai and Oba) uses a static permittivity of 16 to 22 by axis.", "This Al has no valence electron left to give once the defect's charge is −1, so at +1 the further holes are on the host's atoms. Only the nearest neighbours are listed, so longer bonds may be left out.", "The remaining notes are on the crystal's structure and ground state.", "The gap in r²SCAN is typically 20 to 30% too narrow, by our tests."], "caution": "Some of these results are doubtful; see the notes after them.", "values": {"host_band_gap_eV": 5.43, "stable_charges": [1, 0, -1], "transition_levels": [{"charges": "+1/0", "above_valence_band_eV": 0.76, "below_conduction_band_eV": 4.68}, {"charges": "0/-1", "above_valence_band_eV": 1.43, "below_conduction_band_eV": 4.0}]}, "structure": {"origin_choice": 2, "cell": {"a": 6.996, "c": 6.234}, "sites": [["Ce", "4a", 0, 0.75, 0.125], ["Si", "4b", 0, 0.25, 0.375], ["O", "16h", 0, 0.0712, 0.2066]], "relaxed_in": "r²SCAN", "starting_structure": "a measured one from the Crystallography Open Database"}, "ground_state": {"method": "r²SCAN", "program": "our DFT code", "energy_above_hull_meV_per_atom": 22, "magnetic_order": "none"}, "notes_on_the_results": {"notes": ["VASP then ran DD-RSH-CAM on three of the defect's structures and on the perfect cell, with the atoms held. Those are the states that were stable in r²SCAN or might become so, and the hybrid hasn't tested any other charge. The valence-band top is the perfect cell's highest level, moved by r²SCAN's step from its k-point to the true top, and the gap of 5.4 eV is DD-RSH-CAM's by our DFT code. DD-RSH-CAM's share of exact exchange falls from 100% at short range to 19% at long range, which is the inverse of the crystal's electronic permittivity, and is half way between at 0.3 Å. Where a band edge is made of f levels, DD-RSH-CAM's gap can be far too wide. In our tests of CeO₂ and ThO₂, whose f shells are empty, it is 5.0 and 7.3 eV, where HSE06 gives 3.6 and 6.1.", "As the Fermi level rises through the gap, the defect's charge goes from +1 to 0, then −1. (+1/0) lies 0.76 eV above the valence-band top and 4.68 eV below the conduction-band bottom. (0/−1) lies 1.43 eV above the valence-band top and 4.00 eV below the conduction-band bottom.", "Counting from the valence-band top, the study from r²SCAN's energies, in HSE06's gap of 3.2 eV, has (+1/0) unsettled at 0.00 eV; (0/−1) at 0.44 eV. That puts (0/−1) 2.74 eV below HSE06's conduction-band bottom. That study's energy at a charge of 0 isn't plain r²SCAN's, whose self-interaction tends to spread a carrier. The trapped hole's energy is taken from its orbital, as calculated in the same structure without that carrier.", "At a charge of −1, it has 4 O at 1.75 Å, where Si had 4 O at 1.63 Å. At a charge of 0, with one unpaired electron and 81% of the atoms' spin on one O, it has 4 O at 1.73 to 1.78 Å, where Si had 4 O at 1.63 Å. At a charge of +1, it has 4 O at 1.67 to 1.75 Å, where Si had 4 O at 1.63 Å, and lies 0.4 Å off the site, and two O have formed a bond of 1.57 Å.", "At a charge of 0, DD-RSH-CAM leaves a force of 1.8 eV/Å, net of any in the perfect cell, on an atom, so that state might gain up to some tenths of an eV by relaxing. With self-interaction taken out, the study in r²SCAN traps a hole 0.44 eV from the valence-band top, at a charge of 0. Methods can differ by half an eV or more on such a carrier, even on one structure.", "Much of the conduction-band bottom lies on Ce, whose 4f levels r²SCAN misplaces, so the defect's levels are less sure than usual.", "In the study in r²SCAN, the last hole at a charge of +1 is bound hardly more deeply, if at all, than one that traps itself in the perfect crystal, which gains perhaps 0.19 eV with its self-interaction avoided. So it may belong or pass to the host, and that charge may not be stable."]}, "run_times": {"this_property": ["Our DFT code, r²SCAN DFPT permittivity and Born charges with their ground state (12 atoms, 5×5×5 k-mesh, 6×6×6 k-mesh for the field's response in a reduced basis, 12×12×12 k-mesh for the sum of the electric susceptibility): 90 s on 16 vCPUs (AMD EPYC).", "Our DFT code, RPA@r²SCAN dielectric matrix at one q-point with its ground state (12 atoms, 4 k-points, 636 empty bands, 150 eV screening cutoff): 15 s on 16 vCPUs (Intel Xeon).", "Our DFT code, DD-RSH-CAM single point (12 atoms, 4×4×4 k-mesh): 22 s on 16 vCPUs (Intel Xeon).", "Our DFT code, DD-RSH-CAM's screened stand-in single point with band energies (12 atoms, 4×4×4 k-mesh, bands at 3 k-points): 37 s on 16 vCPUs (Intel Xeon).", "Our DFT code, r²SCAN single point (12 atoms, 4×4×4 k-mesh): 7 s on 4 vCPUs (Intel Xeon 6975P-C).", "Our DFT code, HSE06 single point with band energies (12 atoms, 4×4×4 k-mesh, bands at 3 k-points): 31 s on 16 vCPUs (Intel Xeon).", "Our DFT code, r²SCAN single point with band energies (12 atoms, 5×5×5 k-mesh, bands at 4 k-points): 8 s on 4 vCPUs (Intel Xeon).", "Our DFT code, r²SCAN DFPT Γ-point phonons, permittivity and Born charges with their ground state (12 atoms, 5×5×5 k-mesh, 6×6×6 k-mesh for the field's response in a reduced basis, 12×12×12 k-mesh for the sum of the electric susceptibility): 4.5 min on 16 vCPUs (Intel Xeon).", "pydefect, finite-size charge corrections, 16 runs: 2 to 4 s each on 4 vCPUs (AMD EPYC), summing to 40 s.", "Its runs, timed or not, include those on the perfect crystal, and the semilocal search for the defect's structures."]}}